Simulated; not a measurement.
{"formula": "Ca3FeRhO6", "space_group": "R-3c", "property": "magnetic ground state among collinear orders", "method": {"name": "r²SCAN+U (U = 2.5 eV on Fe)", "program": "dft", "known_error": "On oxides and halides with a U in our tests, it told rightly whether a magnet has a net moment or is an antiferromagnet in 158 of 184, missed measured ordered moments by 0.3 μB on average, and gave an order to 10 of 11 that really have none."}, "notes": ["The moments are spins alone, and a site's is that within a sphere whose radius is about 0.4 of its atom's shortest bond.", "In our tests on oxides, the gap in r²SCAN with a U missed measured ones by 0.5 eV on average, and was about as often too wide as too narrow."], "caution": "Some of these results are doubtful; see the notes after them.", "structure": {"cell": {"a": 9.145, "c": 10.782}, "sites": [["Ca", "18e", 0.3691, 0, 0.25], ["Fe", "6a", 0, 0, 0.25], ["Rh", "6b", 0, 0, 0], ["O", "36f", 0.0204, 0.1785, 0.3792]], "relaxed_in": "r²SCAN+U (U = 2.5 eV on Fe)", "starting_structure": "a measured one from the Crystallography Open Database"}, "values": {"magnetic_order": "antiferromagnetic", "kind_of_order_is_decided_in_this_method": true, "net_moment_μB_per_formula_unit": 0.0, "site_moments_μB": {"Fe": [3.94, -3.94], "O": [0.11, -0.11]}, "list_of_orders": [{"order": "the ground state's order (spins opposed in all of the Fe–Fe pairs at 5.39 Å, 1/3 at 5.58 Å and 2/3 at 6.39 Å)", "energy_meV_per_magnetic_atom": -2.1}, {"order": "spins opposed in half of the Fe–Fe pairs at 5.39 Å, half at 5.58 Å and all at 6.39 Å", "energy_meV_per_magnetic_atom": -1.5}, {"order": "spins opposed in half of the Fe–Fe pairs at 5.39 Å, half at 5.58 Å and 1/3 at 6.39 Å", "energy_meV_per_magnetic_atom": -0.7}, {"order": "spins opposed in none of the Fe–Fe pairs at 5.39 Å, 2/3 at 5.58 Å and 2/3 at 6.39 Å", "energy_meV_per_magnetic_atom": -0.5}, {"order": "parallel spins", "energy_meV_per_magnetic_atom": 0}]}, "measured": ["The measured magnetic order of its Fe atoms is antiferromagnetic, by magnetic susceptibility, on a polycrystal (Eyert et al., arXiv:cond-mat/0610120, 2006).", "A real order can be non-collinear, or repeat over a longer distance than any of the few arrangements that are calculated."], "ground_state": {"method": "r²SCAN+U", "program": "dft", "energy_above_hull_meV_per_atom": 10}, "notes_on_the_results": {"notes": ["By their coarse meshes of k-points, the list's energies can be several meV off.", "Spins are opposed in all of the Fe–Fe pairs at 5.39 Å and in 1/3 at 5.58 Å. The spins form alternating (012) layers, 4.5 Å apart.", "This is the lowest state found from seven collinear starts. The list's distances and energies, per Fe, are from rougher runs with fewer k-points, on the structure relaxed from parallel spins. With the full k-points, and relaxed only where that promised a gain, this state lies 2.0 meV per Fe below parallel spins. The list leaves out further states, from +0.5 up."]}}